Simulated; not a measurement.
{"formula": "GeS2", "space_group": "P2_1/c", "property": "point defect", "of": {"defect": "Sb on Ge's site", "site": ["Ge", "4e", 0.3399, 0.5026, 0.7045]}, "method": {"name": "HSE06 supercell at one k-point, with the atoms held where r²SCAN+rVV10 left them after a search in PBEsol, and corrected for its size", "program": "VASP 6.6.1, with our DFT code for the band gap and the permittivities, and pydefect 0.10.1 for the correction", "known_error": "Twenty donors' levels were 0.13 eV from measured ones on average, but the eight deeper than 0.1 eV were 0.3 off and the worst 1.2."}, "notes": ["Charges from +1 to −1 were calculated, in a supercell of 96 atoms whose images lie 13.2 Å apart. There, at one mean-value k-point, away from Γ, VASP relaxed twelve defect structures with PBEsol, and then, with r²SCAN+rVV10, the best at each charge that the defect held. A relaxation stops, often at its first step in the second functional, once it is predicted to gain under 4 meV more in the first or 8 meV in the second, and that gain is counted. One that runs out of steps may have up to 50 meV left. The size correction (after Kumagai and Oba) uses a static permittivity of 4.2 to 8.0 by axis. Of three sites it is on the one that is lowest at a charge of +1, by 0.20 and 0.20 eV in PBEsol. Its other charges were started only there, and on another site its levels may differ. Of the four sites that Ge has, only three were calculated.", "Only the nearest neighbours are listed, so longer bonds may be left out.", "The remaining notes are on the crystal's structure and ground state.", "A real form can lie above another if it is made at high pressure or temperature. DFT can also misrank two forms, as r²SCAN puts rutile above anatase, and hcp Co above bcc.", "The gap in r²SCAN+rVV10 is typically 20 to 30% too narrow, by our tests."], "caution": "Some of these results are doubtful; see the notes after them.", "structure": {"cell": {"a": 6.719, "b": 16.122, "c": 11.445, "beta": 90.79}, "sites": [["Ge", "4e", 0.1576, 0.1527, 0.279], ["Ge", "4e", 0.1734, 0.6925, 0.7761], ["Ge", "4e", 0.329, 0.1516, 0.7208], ["Ge", "4e", 0.3399, 0.5026, 0.7045], ["S", "4e", 0.0731, 0.1691, 0.5998], ["S", "4e", 0.1686, 0.6772, 0.2133], ["S", "4e", 0.1763, 0.6091, 0.622], ["S", "4e", 0.2213, 0.0364, 0.3779], ["S", "4e", 0.2727, 0.1129, 0.1053], ["S", "4e", 0.3293, 0.2442, 0.8633], ["S", "4e", 0.3332, 0.0257, 0.8006], ["S", "4e", 0.4202, 0.6677, 0.9019]], "relaxed_in": "r²SCAN+rVV10", "starting_structure": "a measured one from the Crystallography Open Database"}, "values": {"host_band_gap_eV": 3.47, "stable_charges": [1, 0, -1], "transition_levels": [{"charges": "+1/0", "above_valence_band_eV": 1.79, "below_conduction_band_eV": 1.68}, {"charges": "0/-1", "above_valence_band_eV": 2.15, "below_conduction_band_eV": 1.32}]}, "ground_state": {"method": "r²SCAN+rVV10", "program": "our DFT code", "energy_above_hull_meV_per_atom": 8, "magnetic_order": "none"}, "notes_on_the_results": {"notes": ["VASP then ran HSE06 on three of the defect's structures and on the perfect cell, with the atoms held. Those are the states that were stable in r²SCAN or might become so, and the hybrid hasn't tested any other charge. The valence-band top is the perfect cell's highest level, moved by r²SCAN's step from its k-point to the true top, and the gap of 3.5 eV is HSE06's by our DFT code.", "As the Fermi level rises through the gap, the defect's charge goes from +1 to 0, then −1. (+1/0) lies 1.79 eV above the valence-band top and 1.68 eV below the conduction-band bottom. (0/−1) lies 2.15 eV above the valence-band top and 1.32 eV below the conduction-band bottom.", "Counting from the valence-band top, the study from r²SCAN+rVV10's energies, in the same gap, has (+1/0) at 1.59 eV; (0/−1) at 2.04 eV.", "At a charge of +1, it has 4 S at 2.38 Å, where Ge had 4 S at 2.23 Å. At a charge of 0, with one unpaired electron and 86% of the atoms' spin on three S and one Sb, it has 4 S at 2.45 to 2.54 Å, where Ge had 4 S at 2.23 Å, and lies 0.3 Å off the site. At a charge of −1, it has 4 S at 2.51 to 2.70 Å, where Ge had 4 S at 2.23 Å, and lies 1.0 Å off the site, and 2 S atoms have moved 0.7 to 0.9 Å off their sites.", "HSE06 often makes so wide a gap too narrow, by a few tenths of an eV or, in the widest, by over 2 eV, so levels may lie further from one edge or both than is given, and one just inside the true gap may be missed.", "The remaining notes are on the crystal's structure and ground state.", "The crystal lies 8 meV per atom above another structure of this formula, a measured one (COD 1528803) in space group I-42d, whose strongest bonds, judged by their lengths, form a three-dimensional network."]}, "run_times": {"this_property": ["Our DFT code, r²SCAN single point, 2 runs (48 atoms): 10 s (8 k-points) and 20 s (36 k-points) on 16 vCPUs (AMD EPYC).", "Our DFT code, r²SCAN single point with band energies, 3 runs (48 atoms): from 15 s (8 k-points, bands at 15 k-points) to 27 s (8 k-points, bands at 37 k-points) on 16 vCPUs (AMD EPYC), summing to 63 s.", "Our DFT code, HSE06 single point with band energies (48 atoms, 4 k-points, bands at 2 k-points): 3.3 min on 32 vCPUs (AMD EPYC).", "Our DFT code, r²SCAN DFPT Γ-point phonons, permittivity and Born charges with their ground state (48 atoms, 16 k-points, 16-point k-mesh for the density and further k-points of its own for the field's response): 8.4 min on 16 vCPUs (AMD EPYC).", "pydefect, finite-size charge corrections, 13 runs: 2 to 3 s each on 4 vCPUs, summing to 30 s.", "Its runs, timed or not, include those on the perfect crystal, and the semilocal search for the defect's structures."]}}